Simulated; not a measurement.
{"material": "amorphous Zn₈₀In₂₀ oxide", "nominal_atomic_percent": {"In": 9.52, "O": 52.38, "Zn": 38.1}, "how_its_cells_were_made": "The learned potential PET-MAD-S 1.6 cooled 6 melts of about 104 atoms (starting temperature 2700 to 3200 K) at 60 to 200 K/ps, with its pressure corrected to DFT's, to 45% of their starting temperature, and then to 300 K in a few ps. VASP, in r²SCAN+rVV10 without spin, then relaxed each glass's atoms and volume at 0 K. Springs kept the hot anions from pairing. So fast a quench leaves more disorder than a real glass has, and the composition may really crystallise or unmix.", "cell": "Number 6 of 6. One cell's values scatter about the glass's.", "atoms_in_the_cell": {"In": 10, "O": 55, "Zn": 40}, "structure": {"method": "A learned potential's quench, last relaxed in r²SCAN+rVV10 by our DFT code.", "cubic_cell_side_angstrom": 10.904, "positions_angstrom": {"In": [[1.95, 6.01, 4.31], [4.92, 7.55, 6.62], [5.87, 4.76, 10.42], [7.88, 9.61, 5.32], [10.66, 7.98, 10.13], [2.56, 6.12, 9.73], [1.29, 1.06, 8.49], [8.7, 2.96, 0.6], [10.44, 4.37, 5.04], [10.15, 9.89, 7.29]], "O": [[0.25, 1.3, 10.29], [5.88, 5.74, 6.14], [4.35, 3.21, 6.11], [2.53, 10.7, 1.18], [3.68, 9.21, 6.92], [6.35, 6.93, 10.75], [3.94, 6.31, 8.14], [10.25, 2.25, 1.86], [7.36, 1.65, 1.66], [5.05, 1.21, 3.54], [6.33, 3.79, 3.97], [1.42, 7.9, 3.07], [10.1, 2.32, 4.88], [8.1, 10.63, 7.08], [3.96, 5.61, 0.29], [7.08, 9.73, 1.84], [3.07, 10.24, 4.38], [4.98, 3.35, 8.86], [6.13, 6.53, 2.94], [3.24, 1.17, 9.25], [3.68, 6.99, 4.93], [7.87, 1.68, 9.88], [4.99, 3.2, 0.76], [3.5, 8.65, 10.1], [1.62, 4.23, 5.6], [7.35, 4.56, 9.0], [7.4, 2.81, 6.59], [5.95, 8.96, 4.93], [2.16, 3.09, 0.85], [1.09, 7.2, 8.57], [10.41, 10.45, 2.31], [9.04, 8.64, 3.89], [9.2, 8.02, 6.72], [10.33, 4.72, 7.25], [0.46, 5.0, 3.02], [9.13, 6.74, 9.37], [6.29, 8.47, 8.02], [3.44, 4.67, 3.46], [7.61, 4.72, 1.08], [1.2, 9.91, 8.06], [4.25, 8.45, 2.08], [1.95, 1.96, 3.61], [8.61, 5.31, 4.57], [0.21, 6.57, 5.32], [2.02, 4.08, 9.16], [1.38, 7.19, 0.36], [5.7, 10.43, 9.95], [10.0, 4.2, 10.48], [10.22, 1.17, 7.68], [9.5, 9.56, 9.39], [5.44, 0.71, 6.7], [2.18, 1.34, 6.6], [0.25, 10.29, 5.39], [9.61, 7.53, 1.13], [8.02, 0.6, 4.4]], "Zn": [[5.45, 8.38, 9.84], [5.03, 6.85, 1.34], [6.83, 0.44, 0.24], [4.67, 4.67, 7.39], [4.01, 1.8, 7.49], [0.27, 6.61, 1.93], [0.66, 0.58, 1.13], [5.04, 5.51, 4.29], [9.44, 0.67, 9.46], [3.49, 4.25, 1.64], [9.47, 1.17, 3.25], [2.56, 8.64, 1.08], [6.91, 2.74, 8.48], [3.28, 8.46, 3.76], [6.09, 8.48, 2.99], [0.72, 3.31, 10.5], [7.48, 5.11, 2.96], [8.92, 9.17, 1.96], [4.68, 10.42, 5.44], [6.69, 0.32, 3.02], [9.3, 7.08, 4.87], [3.75, 10.63, 10.44], [2.12, 10.18, 6.16], [3.58, 2.8, 10.25], [9.22, 4.79, 8.82], [2.58, 8.6, 8.38], [0.84, 1.34, 5.15], [8.23, 6.42, 0.24], [8.84, 1.56, 6.26], [1.35, 4.21, 7.44], [3.21, 0.6, 2.88], [10.76, 6.69, 7.21], [5.9, 2.21, 5.31], [7.31, 4.54, 5.81], [0.19, 9.25, 3.75], [8.04, 7.9, 8.36], [3.04, 3.11, 4.75], [6.33, 10.51, 8.04], [0.95, 3.2, 2.44], [5.82, 2.75, 2.41]]}}, "density": {"method": "The volume that VASP's r²SCAN+rVV10 gave after the learned potential's quench.", "known_error": "It was 4% from the measured density (root mean square) in 45 oxide glasses and dense films.", "g_per_cm3": 5.95}, "thermal_conductivity": {"method": "Calculated by the harmonic theory of Allen and Feldman, in r²SCAN+rVV10 without spin, by our plane-wave PAW DFT code. That relaxed the cell's atoms again at its volume, to 0.003 eV/Å, and found its force constants by perturbation theory, at 500 eV and Γ. They were interpolated to 4×4×4 wavevectors, with the long-ranged forces of the Born charges. A mode's diffusivity sums its couplings to the others by the heat flux, and we gave that sum's delta function a Gaussian's standard deviation of 0.88 meV, which is four spacings of the lower half of the modes. The modes have Bose–Einstein statistics, and the structure is frozen at every temperature. Anharmonicity, the long free paths of sound waves, any electrons' heat and a film's interfaces are left out.", "known_error": "It usually reads low, and it failed its check on films. For about 55 bulk oxide glasses at room temperature, it gave a median 0.8 of the measured value, and 0.65 to 1.1 for eight in ten. About a quarter of those were measured as diffusivities, which we multiplied by our own heat capacities. For 19 oxide and nitride films the median was 0.8 too, but that range was 0.5 to 1.6, and it predicted the changes between one laboratory's films no better than assuming none. In–Zn and In–Ga–Zn oxides read 0.45 to 0.75, and no oxide of Hf or Zr could be checked. Other temperatures are nearly unchecked, and the cold values can be much lower still, as Si₃N₄'s was at 100 K.", "at_300_k_w_per_m_k": 0.79, "along_x_y_and_z_at_300_k_w_per_m_k": [0.8, 0.752, 0.818], "by_temperature_w_per_m_k": {"100 K": 0.473, "150 K": 0.604, "200 K": 0.692, "250 K": 0.75, "300 K": 0.79, "400 K": 0.837, "500 K": 0.862, "600 K": 0.877}}, "dielectric_response": {"method": "Perturbation theory in r²SCAN+rVV10 by our DFT code, on a shifted 2×2×2 mesh, with the ions' part from the harmonic modes at Γ. One soft mode can dominate that part in a cell.", "known_error": "These weren't themselves checked against measurements. In 356 oxide cells both constants were a median 2% above those of a method in VASP, whose static constant erred by about 25% against measured oxides. That one was 1.6 to 1.8 times too high for five of nine films with much La or Zr, and only 0.4 to 0.6 of the four highest measured constants, those of Nb₂O₅, SrTa₂O₆, LaLuO₃ and a bismuth borate.", "electronic_dielectric_constant": 4.44, "static_dielectric_constant": 13.7, "mean_born_charges_e": {"In": 3.12, "O": -2.1, "Zn": 2.1}}, "notes_on_the_results": {"remarks": ["1 of the 6 melts showed Bragg peaks at first, and ended amorphous only when cooled again, faster."]}, "run_times": ["r²SCAN+rVV10 relaxation, perturbation theory with a field and Allen–Feldman sums in our DFT code (105 atoms): 785 s on 16 vCPUs (AMD EPYC)."]}